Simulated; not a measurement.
{"formula": "Rb3Y(AsO4)2", "space_group": "P-3m1", "property": "electric field gradients and quadrupole couplings", "method": {"name": "r²SCAN", "program": "dft", "known_error": "In our tests on 74 crystals, 83 quadrupole couplings of various elements lay typically 10% from the measured ones, and within 25% four times in five, though small ones can be far off."}, "notes": ["The gradients are for atoms at rest. Vzz is the tensor's principal value of largest size. A coupling is the size of eQVzz/h, for the isotope's tabulated quadrupole moment Q (Stone, IAEA, INDC(NDS)-0833, 2021). A site's number counts its element's sites in the structure's order.", "The remaining notes are on the crystal's structure and ground state.", "The gap in r²SCAN is typically 20 to 30% too narrow, by our tests."], "values": {"sites": {"Rb1": {"Vzz_1e21_V_per_m2": -0.29, "asymmetry": 0.0, "isotope": "87Rb", "quadrupole_coupling_size_MHz": 0.945, "highest_NQR_line_MHz": 0.473}, "Rb2": {"Vzz_1e21_V_per_m2": 0.37, "asymmetry": 0.0, "isotope": "87Rb", "quadrupole_coupling_size_MHz": 1.19, "highest_NQR_line_MHz": 0.595}, "Y": {"Vzz_1e21_V_per_m2": 2.32, "asymmetry": 0.0}, "As": {"Vzz_1e21_V_per_m2": -7.79, "asymmetry": 0.0, "Vzz_axis": "along c (towards a neighbouring O)", "isotope": "75As", "quadrupole_coupling_size_MHz": 58.6, "highest_NQR_line_MHz": 29.3}, "O1": {"Vzz_1e21_V_per_m2": 13.3, "asymmetry": 0.0, "isotope": "17O", "quadrupole_coupling_size_MHz": 8.21, "highest_NQR_line_MHz": 2.46}, "O2": {"Vzz_1e21_V_per_m2": 12.1, "asymmetry": 0.0, "isotope": "17O", "quadrupole_coupling_size_MHz": 7.46, "highest_NQR_line_MHz": 2.24}}}, "structure": {"cell": {"a": 5.922, "c": 7.964}, "sites": [["Rb", "1a", 0, 0, 0], ["Rb", "2d", "1/3", "2/3", 0.285], ["Y", "1b", 0, 0, 0.5], ["As", "2d", "1/3", "2/3", 0.7408], ["O", "2d", "1/3", "2/3", 0.948], ["O", "6i", 0.1784, 0.8216, 0.6632]], "relaxed_in": "r²SCAN", "starting_structure": "a calculated one, made by putting other elements into a structure from the Materials Project or the Crystallography Open Database and relaxing it with the learned potential PET-OMat"}, "ground_state": {"method": "r²SCAN", "program": "dft", "energy_above_hull_meV_per_atom": 7, "magnetic_order": "none"}, "notes_on_the_results": {"notes": ["By Löwdin's projections, As's p orbital along the axis of Vzz holds 0.68 electrons, and the two across it 0.69 each on average. These counts move charge from anions to cations, so they compare only between sites with like neighbours, and to about 0.03 electron. In our tests an imbalance of under 0.2 electron followed the gradient poorly.", "The remaining notes are on the crystal's structure and ground state.", "The crystal lies 7 meV per atom above another structure of this formula, one built by analogy with a form of K₃LaAs₂O₈, in space group P2_1/m."]}, "run_times": {"this_property": ["r²SCAN single point with electric field gradients (14 atoms, 240 k-points): 17 s on 4 vCPUs (Intel Xeon).", "r²SCAN single point (14 atoms, 240 k-points): 23 s on 4 vCPUs (Intel Xeon).", "Together these used 2.7 vCPU-minutes."]}}